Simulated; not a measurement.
{"material": "amorphous Zr₇₆Si₂₄ oxynitride with 32% N", "family": "amorphous high-κ oxides", "design": {"base": "Zr", "second": "Si", "second_percent": 24, "third": null, "third_percent": 0, "fourth": null, "fourth_percent": 0, "nitrogen": 32}, "nominal_atomic_percent": {"N": 20.25, "O": 43.04, "Si": 8.81, "Zr": 27.9}, "method": "One cell of this glass, which learned potentials quenched from the melt and DFT then relaxed. One cell's values scatter about the glass's. Springs kept the hot anions from pairing. So fast a quench leaves more disorder than a real glass has, and the composition may really crystallise or unmix. VASP then calculated the cells in r²SCAN+rVV10 at one k-point, without spin. A cell counts as relaxed if no force is over 0.15 eV/Å. A learned potential proposes how the ions follow a strain or a field, and directions in which it slides are pinned. That can leave one cell's modulus a fifth too high. The moduli are Voigt's averages, an upper bound. Neighbours are counted within 1.32 times the cation's usual distance to its three nearest anions, and their means are over the cations. The mean bond length averages each kind of bond's median. The formation energy is from the elements' crystals and molecules, whose runs had their own cutoff and k-meshes, with no correction. The electrons' responses are plain r²SCAN's. The spectrum is of independent electrons on a finer mesh, with the empty bands raised by HSE06's shift. Tauc's line is fitted where α is 30,000 to 200,000 per cm, and no gap is given where it ends well below the cells' lowest transitions. The index is at 633 nm, from ε∞ in a finite field, with that spectrum's dispersion.", "check_against_measurements": {"summary": "Against measurements on dense films and bulk glasses of oxides and oxynitrides, this method's mean error, and its root-mean-square error in a change, were: density 1% low and 5% (45 cases); Young's modulus 18% low and 21% (29 cases); index 1% high and 3% (34 cases); dielectric constant κ 3% low and 37% (76 cases); Tauc gap 13% low and 23% (31 cases, and 1 with no value). Over amorphous materials of all sorts, they were 1% high and 2% for 50 bond lengths, and 1% high and 13% for 53 coordination numbers. No formation energy or thermal conductivity was compared.", "properties": {"density": {"bar": "met", "least_change_taken_as_resolved": "12%"}, "Young's modulus": {"bar": "missed, with an error in a change of 21% (23% among films), against a bar of 11% and 64% for predicting no change", "least_change_taken_as_resolved": "26%"}, "refractive index": {"bar": "missed, with an error in a change of 4.1% among films, against a bar of 3.5% and 19% for predicting no change", "least_change_taken_as_resolved": "7%"}, "dielectric constant κ": {"bar": "missed, with an error in a change of 37% (45% among films), against a bar of 15% and 90% for predicting no change", "least_change_taken_as_resolved": "57%"}, "Tauc gap": {"bar": "missed, with an error in a change of 23%, against a bar of 9% and 39% for predicting no change", "least_change_taken_as_resolved": "26%"}, "mean bond length": {"bar": "missed, with an error in a change of 2.7% among films, against a bar of 2% and 22% for predicting no change", "least_change_taken_as_resolved": "4%"}, "mean coordination number": {"bar": "missed, with an error in a change of 13% (15% among films), against a bar of 10% and 69% for predicting no change", "least_change_taken_as_resolved": "17%"}}}, "known_limit": "In the comparison with measurements, five of nine films with much La or Zr had a calculated κ of 1.6 to 1.8 times the measured one, though two of LaLuO₃ had a third too little. So a rise in κ that comes from adding either may not be real.", "atoms_in_the_cell": {"N": 20, "O": 42, "Si": 9, "Zr": 27}, "density_g_per_cm3": 4.908, "youngs_modulus_gpa": 148.039, "mean_coordination": 5.667, "mean_bond_length_angstrom": 2.078, "formation_energy_ev_per_atom": -2.812, "static_dielectric_constant": 21.256, "refractive_index": 2.268, "tauc_gap_ev": 3.63, "bulk_modulus_gpa": 119.152, "shear_modulus_gpa": 57.249, "electronic_dielectric_constant": 4.891, "hse06_gap_between_levels_at_gamma_ev": 3.788, "failures": [], "structure_from_the_learned_potential": {"cubic_cell_side_angstrom": 10.744, "positions_angstrom": {"N": [[5.636, 1.058, 7.715], [2.746, 6.832, 10.578], [10.223, 3.513, 1.665], [0.222, 6.464, 9.462], [7.817, 10.728, 8.796], [6.367, 3.821, 9.314], [5.855, 1.917, 4.548], [3.684, 4.109, 5.365], [7.82, 5.023, 1.02], [3.713, 9.512, 5.487], [5.747, 8.962, 7.667], [7.891, 2.649, 2.734], [7.562, 10.1, 6.028], [2.881, 3.943, 2.777], [0.001, 7.916, 3.847], [8.214, 2.69, 7.808], [0.152, 3.421, 8.663], [0.758, 8.713, 0.575], [5.413, 7.094, 5.741], [2.885, 1.274, 2.838]], "O": [[6.071, 10.224, 3.384], [8.164, 5.985, 6.387], [0.528, 1.912, 3.718], [1.221, 8.586, 6.128], [3.594, 9.358, 10.669], [3.456, 7.746, 7.44], [5.503, 7.45, 0.032], [8.62, 2.452, 10.741], [5.343, 2.393, 1.952], [3.106, 0.244, 8.506], [0.065, 5.757, 6.774], [2.92, 6.538, 5.086], [0.72, 3.218, 6.205], [3.184, 1.35, 5.652], [1.397, 9.255, 8.559], [8.849, 10.11, 0.527], [10.417, 0.536, 9.487], [8.515, 7.593, 1.521], [9.426, 8.587, 9.206], [1.736, 3.936, 0.295], [0.224, 0.232, 6.558], [0.44, 4.717, 4.073], [8.699, 5.088, 3.838], [2.274, 5.038, 7.719], [4.302, 4.414, 0.34], [2.589, 6.674, 2.589], [9.211, 10.325, 3.532], [4.624, 5.942, 8.813], [0.147, 6.323, 1.175], [9.015, 1.935, 5.304], [4.832, 1.532, 10.248], [7.704, 6.169, 9.21], [5.817, 4.417, 6.712], [3.732, 2.828, 8.157], [5.322, 6.771, 2.541], [8.002, 7.551, 4.243], [1.289, 10.253, 4.166], [0.535, 0.198, 1.656], [5.993, 4.531, 3.42], [2.017, 1.52, 10.72], [9.498, 8.092, 6.413], [3.418, 9.189, 2.842]], "Si": [[1.309, 0.662, 2.981], [8.532, 3.453, 1.313], [6.245, 2.919, 3.182], [6.717, 10.424, 7.538], [1.083, 7.152, 0.04], [4.253, 1.404, 8.74], [0.793, 4.395, 7.392], [9.113, 10.159, 9.68], [4.597, 8.435, 6.423]], "Zr": [[9.639, 3.18, 3.862], [0.166, 7.781, 7.903], [0.165, 2.505, 10.512], [7.524, 4.573, 7.772], [7.313, 7.808, 6.124], [9.92, 9.148, 1.925], [3.918, 7.835, 1.453], [2.125, 8.153, 4.181], [9.845, 6.353, 4.961], [4.099, 5.695, 6.711], [4.29, 0.117, 3.949], [2.264, 2.889, 4.551], [4.023, 5.407, 3.659], [7.041, 1.948, 9.42], [3.526, 2.552, 1.17], [2.903, 4.975, 9.706], [9.966, 1.935, 7.267], [1.083, 4.837, 2.13], [4.404, 8.098, 9.255], [1.732, 10.263, 10.335], [6.059, 5.316, 10.476], [4.937, 2.632, 6.3], [2.184, 10.337, 6.761], [7.332, 6.257, 2.786], [7.5, 0.499, 4.332], [9.096, 6.631, 10.545], [10.179, 9.576, 5.166]]}}, "structure_relaxed_by_dft": {"cubic_cell_side_angstrom": 10.746, "positions_angstrom": {"N": [[5.61, 1.071, 7.74], [2.73, 6.804, 10.54], [10.237, 3.519, 1.67], [0.168, 6.461, 9.451], [7.795, 0.006, 8.815], [6.369, 3.833, 9.31], [5.888, 1.915, 4.575], [3.689, 4.104, 5.372], [7.826, 5.025, 1.012], [3.725, 9.512, 5.483], [5.732, 8.969, 7.663], [7.905, 2.657, 2.74], [7.566, 10.123, 6.056], [2.88, 3.929, 2.792], [0.003, 7.934, 3.837], [8.214, 2.701, 7.822], [0.166, 3.41, 8.657], [0.751, 8.695, 0.55], [5.43, 7.082, 5.742], [2.903, 1.253, 2.831]], "O": [[6.085, 10.219, 3.395], [8.169, 5.998, 6.381], [0.539, 1.909, 3.713], [1.227, 8.581, 6.115], [3.567, 9.348, 10.663], [3.449, 7.747, 7.415], [5.484, 7.455, 0.009], [8.628, 2.463, 0.004], [5.353, 2.369, 1.994], [3.082, 0.282, 8.523], [0.052, 5.754, 6.766], [2.948, 6.538, 5.063], [0.718, 3.223, 6.201], [3.204, 1.361, 5.673], [1.416, 9.235, 8.557], [8.85, 10.104, 0.532], [10.415, 0.539, 9.497], [8.509, 7.586, 1.527], [9.426, 8.622, 9.175], [1.738, 3.942, 0.3], [0.231, 0.224, 6.573], [0.438, 4.727, 4.073], [8.696, 5.098, 3.836], [2.258, 5.061, 7.709], [4.32, 4.401, 0.347], [2.574, 6.666, 2.571], [9.23, 10.335, 3.53], [4.614, 5.93, 8.805], [0.139, 6.316, 1.158], [9.038, 1.946, 5.31], [4.818, 1.543, 10.28], [7.68, 6.187, 9.206], [5.817, 4.423, 6.703], [3.733, 2.884, 8.226], [5.316, 6.747, 2.509], [7.998, 7.569, 4.255], [1.318, 10.264, 4.184], [0.555, 0.168, 1.659], [6.003, 4.526, 3.444], [2.014, 1.521, 0.001], [9.504, 8.108, 6.397], [3.428, 9.178, 2.84]], "Si": [[1.323, 0.659, 2.983], [8.541, 3.466, 1.323], [6.266, 2.915, 3.208], [6.695, 10.435, 7.557], [1.072, 7.131, 0.011], [4.238, 1.428, 8.768], [0.784, 4.402, 7.392], [9.1, 10.175, 9.684], [4.605, 8.431, 6.409]], "Zr": [[9.658, 3.184, 3.86], [0.158, 7.788, 7.894], [0.173, 2.516, 10.528], [7.521, 4.592, 7.762], [7.312, 7.834, 6.142], [9.927, 9.138, 1.921], [3.898, 7.828, 1.432], [2.131, 8.153, 4.177], [9.844, 6.351, 4.961], [4.106, 5.695, 6.707], [4.299, 0.105, 3.944], [2.257, 2.896, 4.585], [4.03, 5.4, 3.636], [7.042, 1.967, 9.441], [3.552, 2.526, 1.178], [2.926, 4.907, 9.681], [9.964, 1.929, 7.264], [1.103, 4.865, 2.136], [4.367, 8.085, 9.242], [1.712, 10.265, 10.344], [6.059, 5.332, 10.493], [4.956, 2.628, 6.304], [2.196, 10.323, 6.773], [7.336, 6.276, 2.8], [7.515, 0.484, 4.34], [9.076, 6.643, 10.536], [10.201, 9.588, 5.164]]}}, "run_times": ["melt and quench on the learned potential PET-MAD-S 1.6 (with VASP's single points, to correct its pressure), 6 runs (98 to 101 atoms): 4,894 to 10,970 s each on 4 vCPUs (AMD EPYC).", "r²SCAN+rVV10 relaxation in VASP, 6 runs (98 to 101 atoms): 255 to 464 s each on 16 vCPUs (AMD EPYC, Intel Xeon).", "r²SCAN response to a field in VASP, 4 runs (98 to 101 atoms): 833 to 2,419 s each on 16 vCPUs (AMD EPYC, Intel Xeon).", "r²SCAN+rVV10 force constants in VASP, 4 runs (98 to 101 atoms): 393 to 605 s each on 16 vCPUs (AMD EPYC, Intel Xeon).", "r²SCAN+rVV10 elastic constants in VASP, 6 runs (98 to 101 atoms): 574 to 1,103 s each on 16 vCPUs (AMD EPYC, Intel Xeon).", "HSE06 levels in VASP, 4 runs (98 to 101 atoms): 138 to 296 s each on 16 vCPUs (AMD EPYC, Intel Xeon).", "r²SCAN optical spectrum in VASP, 4 runs (98 to 101 atoms): 510 to 887 s each on 16 vCPUs (AMD EPYC, Intel Xeon)."]}